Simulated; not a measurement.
{"formula": "VFeCoGe", "space_group": "F-43m", "property": "plasma frequency and Fermi velocity", "method": {"name": "r²SCAN", "program": "The DFT code and BoltzTraP2 26.3.1", "known_error": "In our tests on 28 metals, its plasma frequencies missed the measured ones by 13% in the median and were mostly too high, most of all in the magnets Fe and FeSn, at 1.7 and 2.6 times the measured."}, "notes": ["BoltzTraP2 interpolated the bands from 145 irreducible k-points. The sums over the Fermi surface are at 300 K, without spin–orbit coupling. The plasma frequency is Drude's, unscreened. All electrons are taken to have one mean free path λ, which isn't calculated. Correlations that make electrons heavier are left out.", "These are the figures of the magnetic order that is given, and can change much with that order.", "The remaining notes are on the crystal's structure and ground state.", "r²SCAN puts the magnetic metals Cr, Fe and Co too low in energy beside many of their compounds, so one that has been made can seem unstable, most of all where that element is among its competing phases.", "r²SCAN can give a metal moments that are too large, or that the real one lacks, and can choose the wrong order."], "values": {"plasma_frequency_eV": 1.99, "rms_fermi_velocity_1e5_m_per_s": 2.48, "resistivity_times_mean_free_path_1e-16_ohm_m2": 30.8, "spin_polarisation_of_current_percent": 94}, "structure": {"cell": {"a": 5.714}, "sites": [["V", "4a", 0, 0, 0], ["Fe", "4c", 0.25, 0.25, 0.25], ["Co", "4d", 0.75, 0.75, 0.75], ["Ge", "4b", 0.5, 0.5, 0.5]], "relaxed_in": "r²SCAN", "starting_structure": "a calculated one from the Materials Project"}, "ground_state": {"method": "r²SCAN", "program": "dft", "energy_above_hull_meV_per_atom": 112, "magnetic_order": "ferromagnetic"}, "notes_on_the_results": {"notes": ["The mean plasma frequency is 1.96 eV for the majority spin and 0.35 eV for the minority spin, which add in squares. In these sums the two spins have 0.28 and 0.01 states per eV and atom, with root-mean-square velocities of 2.48 and 2.24 × 10⁵ m/s. With one relaxation time, the current's spin polarisation is 94%, in favour of the majority spin."]}, "run_times": {"this_property": ["r²SCAN single point with band energies, 2 runs (4 atoms, 6,912 k-points, spin-polarised): 38 s (bands at 72 k-points) and 43 s (bands at 145 k-points) on 4 vCPUs (AMD EPYC).", "r²SCAN single point with band energies (4 atoms, 6,912 k-points, bands at 320 k-points, spin-polarised): 18 s on 16 vCPUs (AMD EPYC).", "BoltzTraP2, band interpolation and Boltzmann transport, 2 runs (4 atoms, 8 bands): 5 s (145 irreducible k-points) and 6 s (72 irreducible k-points) on 4 vCPUs (AMD EPYC).", "Together these used 11 vCPU-minutes."]}}